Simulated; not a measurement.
{"formula": "Cs2CuFeBr6", "space_group": "I4/mmm", "property": "effective masses", "method": {"name": "r²SCAN+U+rVV10 without spin–orbit coupling or phonons, as the bare bands' conductivity masses, averaged over each edge's carriers at 300 K", "program": "The DFT code and BoltzTraP2 26.3.1", "known_error": "We have no test on magnets, whose masses depend strongly on the functional and the U."}, "notes": ["A carrier's mass is the harmonic mean over directions.", "The distance to the next band is the least at one k-point, among the states within 0.1 eV of the edge.", "The moments are held in their order, which a real crystal may have lost at 300 K. Another order, even of nearly the same energy, can halve or double a heavy mass.", "These masses can depend strongly on the U, and with the same U two codes differed by a quarter in one of our tests. Real carriers in such a crystal may hop as small polarons, which are left out.", "The remaining notes are on the crystal's structure and ground state.", "r²SCAN binds monovalent Cu in halides too weakly against divalent Cu and the metal, by 0.3 to 0.5 eV for each Cu atom in our tests against measurement. So it makes the real CuCl, CuBr and CuI unstable, and halides with less Cu too stable.", "In our tests on five chlorides and bromides, the gap in r²SCAN with a U was up to 1.5 eV too narrow.", "r²SCAN+U+rVV10 can choose the wrong magnetic order, or give one to a crystal that really has none."], "caution": "Some of these results are doubtful; see the notes after them.", "structure": {"cell": {"a": 7.496, "c": 10.295}, "sites": [["Cs", "4d", 0, 0.5, 0.25], ["Cu", "2a", 0, 0, 0], ["Fe", "2b", 0, 0, 0.5], ["Br", "4e", 0, 0, 0.2413], ["Br", "8h", 0.2578, 0.2578, 0]], "relaxed_in": "r²SCAN+U+rVV10 (U = 2.5 eV on Fe)", "starting_structure": "a calculated one from the Alexandria database"}, "values": {"electron_mass_mₑ": 0.71, "electron_masses_by_direction_mₑ": {"in the ab plane": 5.1, "along c": 0.26}, "electron_density_of_states_mass_mₑ": 1.8, "effective_density_of_conduction_states_at_300_K_per_cm3": 6.2e+19, "distance_to_the_next_conduction_band_of_its_spin_eV": 0.45, "hole_mass_mₑ": 0.65, "hole_masses_by_direction_mₑ": {"in the ab plane": 0.58, "along c": 0.88}, "hole_density_of_states_mass_mₑ": 1.8, "effective_density_of_valence_states_at_300_K_per_cm3": 6.2e+19, "distance_to_the_next_valence_band_of_its_spin_eV": 0.33}, "ground_state": {"method": "r²SCAN+U+rVV10", "program": "dft", "energy_above_hull_meV_per_atom": 48, "magnetic_order": "antiferromagnetic"}, "notes_on_the_results": {"notes": ["HSE06 puts a band edge in another valley, so the masses may differ from these.", "The gap of these bands, 0.35 eV, is well under HSE06's, 1.32, but HSE06 can overstate the gaps of such compounds, so either may be the nearer.", "The real crystal may be a metal, without these band edges.", "The magnetic cell is twice as large as the crystal's primitive cell. That folds the bands, so the next band can be the same one, brought from another wavevector."]}, "run_times": {"this_property": ["r²SCAN+U+rVV10 single point with band energies, 7 runs (20 atoms, 64 k-points, spin-polarised): from 19 s (bands at 18 k-points) to 3.4 min (bands at 320 k-points) on 16 vCPUs, summing to 8.0 min.", "BoltzTraP2, band interpolation and Boltzmann transport (20 atoms, 10 bands, 591 irreducible k-points): 7 s on 4 vCPUs (Intel Xeon).", "Together these used 2.1 vCPU-hours."]}}